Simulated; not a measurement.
{"formula": "Na2TlRhCl6", "space_group": "R3", "property": "orbital make-up of the electronic states", "method": {"name": "r²SCAN+rVV10, with Löwdin's projections of the states", "program": "our DFT code", "known_error": "In our tests on 61 crystals, our DFT code and VASP agreed within 0.05 eV on a centre and 1 point on a share nine times in ten, but another choice of orbitals often changes a share by 10 to 60% of itself, and typically moves a centre by 0.1 eV, or by 0.3 for an early metal's d and 0.7 for a metal's p."}, "notes": ["Our DFT code projects the states on free atoms' orbitals, made orthogonal by Löwdin's method, and our own script averages over energy, so counts and shares are approximate.", "A shell's centre is the mean energy of the middle 80% of its filled states, over all its element's atoms, and its marks are the means around their 10% and 90% points. Its count includes its share of the bonds, so a formally empty shell has one too.", "Energies are from the valence-band top, and states are counted down to −12 eV, or −17 for Tl 6s, Tl 6p and Cl 3p. A shell may have gaps between its marks, so its centre is a mean and needn't be a level. Weight in a distant band can pull a mark far out, and the centre too.", "The shares of the highest filled and the lowest empty state are means over any states that are degenerate with them. Those within 0.3 eV can differ, since a flatter band nearby can outweigh that state.", "The rest of the states lies in shells that aren't named, such as most elements' outer s, or in no orbital, as between the atoms. Most metals' empty p shells aren't projected on, so their neighbours' counts and shares take in part of that weight.", "These states are calculated without spin–orbit coupling, which would split Tl 6p.", "The remaining notes are on the crystal's structure and ground state.", "In our tests on compounds of Rh, Ir, Pd, Pt or Au with oxygen or a halogen, the gap in r²SCAN+rVV10 was typically 30 to 50% narrower than HSE06's, which may itself be too wide."], "structure": {"cell": {"a": 6.811, "c": 18.701}, "sites": [["Na", "3a", 0, 0, 0], ["Na", "3a", 0, 0, 0.4761], ["Tl", "3a", 0, 0, 0.1874], ["Rh", "3a", 0, 0, 0.6675], ["Cl", "9b", -0.0078, 0.2824, 0.7392], ["Cl", "9b", 0.0354, 0.7438, 0.5919]], "relaxed_in": "r²SCAN+rVV10", "starting_structure": "a calculated one from the Alexandria database"}, "values": {"filled_shells": {"Tl 6s": {"electrons_per_atom": 1.9, "centre_eV": -3.5, "lower_mark_eV": -5.3, "upper_mark_eV": -0.5}, "Tl 6p": {"electrons_per_atom": 0.8, "centre_eV": null, "lower_mark_eV": null, "upper_mark_eV": -1.0}, "Rh 4d": {"electrons_per_atom": 7.6, "centre_eV": -2.09, "lower_mark_eV": -4.4, "upper_mark_eV": -0.2}, "Cl 3p": {"electrons_per_atom": 5.5, "centre_eV": -2.58, "lower_mark_eV": -4.4, "upper_mark_eV": -1.0}}, "shares_within_0.3_eV_of_the_valence_band_top_percent": {"Rh 4d": 50, "Cl 3p": 41, "Tl 6s": 7, "Tl 6p": 1, "the rest": 1}, "shares_within_0.3_eV_of_the_conduction_band_bottom_percent": {"Rh 4d": 50, "Cl 3p": 37, "Tl 6p": 5, "the rest": 7}, "shares_of_the_highest_filled_state_percent": {"Rh 4d": 48, "Cl 3p": 41, "Tl 6s": 9, "the rest": 1}, "shares_of_the_lowest_empty_state_percent": {"Rh 4d": 50, "Cl 3p": 31, "Tl 6p": 10, "the rest": 9}}, "ground_state": {"method": "r²SCAN+rVV10", "program": "our DFT code", "energy_above_hull_meV_per_atom": 67, "magnetic_order": "none"}, "notes_on_the_results": {"notes": ["Part of Tl 6p lies far down, among the s bands, which pull its lower mark down to −14.9 eV, and can pull its centre too, which comes out at −5.18 eV, so neither is given as a value."]}, "run_times": {"this_property": ["Our DFT code, r²SCAN+rVV10 single point with density of states (10 atoms, 5×5×5 k-mesh, 10×10×10 k-mesh for the density of states): 16 s on 16 vCPUs (AMD EPYC)."]}}